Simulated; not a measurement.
{"formula": "KAlGe2O6", "space_group": "C2/c", "property": "refractive index and optical absorption", "method": {"name": "r²SCAN by independent particles, moved to HSE06's gap, without excitons, local fields, phonons or spin–orbit coupling", "program": "dft", "known_error": "In our tests on 54 crystals with direct gaps over 1.2 eV, it missed the refractive index measured below the gap by 3% on average, while Abbe numbers were about a quarter too high, and absorption near the edge was often only half the measured."}, "notes": ["The remaining notes are on the crystal's structure and ground state.", "The gap in r²SCAN is typically 20 to 30% too narrow, by our tests."], "structure": {"cell": {"a": 9.996, "b": 11.12, "c": 5.666, "beta": 111.55}, "sites": [["K", "4e", 0, 0.1028, 0.25], ["Al", "4e", 0, 0.7788, 0.25], ["Ge", "8f", 0.1878, 0.4179, 0.1597], ["O", "8f", 0.0757, 0.2981, 0.0341], ["O", "8f", 0.1305, 0.1187, 0.7338], ["O", "8f", 0.1603, 0.4652, 0.4363]], "relaxed_in": "r²SCAN", "starting_structure": "a calculated one from the Alexandria database"}, "values": {"refractive_index_at_long_wavelengths": 1.6, "electronic_permittivity": 2.57, "refractive_index_at_589_nm": 1.62, "refractive_index_at_589_nm_by_polarisation": {"at 10° from a": 1.61, "along b": 1.62, "nearly perpendicular to the ab plane": 1.63}, "birefringence_at_long_wavelengths": 0.023, "birefringence_at_589_nm": 0.023, "abbe_number": 56, "onset_of_direct_absorption_at_1_per_μm_eV": 5.79, "onset_above_band_gap_eV": 0.48, "onset_of_direct_absorption_at_10_per_μm_eV": 6.53, "direct_absorption_at_589_nm_per_μm": 0, "efficiency_of_an_ideal_solar_cell_0.5_μm_thick_by_direct_absorption_percent": 0.0}, "ground_state": {"method": "r²SCAN", "program": "dft", "energy_above_hull_meV_per_atom": 81, "magnetic_order": "none"}, "notes_on_the_results": {"notes": ["Every transition is moved up by 1.19 eV, which makes the least direct gap 5.36 eV, as in HSE06. The band gap in HSE06 is 5.31 eV, and without phonons nothing is absorbed between the two.", "The transition across r²SCAN's least direct gap, at Γ, is forbidden or nearly so: its Kane energy 2|p|²/m is under 0.01 eV. The first transition at that point whose mean Kane energy is 1 eV or more lies 0.44 eV higher.", "Direct absorption that is under 1 per μm, but can still matter in a thick piece, begins at the least direct gap of 5.36 eV.", "Some polarisation reaches 1 per μm at 5.68 eV, and at 6.12 eV all of them do, a spread of 0.44 eV. The first polarisation lies at 26° from a and the last at 33° from c, 75° apart.", "Up to 12 eV, the mean ε₂, smoothed by 0.1 eV, has peaks of 1.4 at 7.8 eV and 2.7 at 11.7 eV.", "The onsets share the error of HSE06's gap. In our tests on crystals other than halides to which it gave 4 to 6 eV, HSE06 missed 14 measured band gaps by 0.4 eV on average, nearly always too narrow, and 28 edges of absorption by as much, either way."]}, "run_times": {"this_property": ["HSE06 single point with band energies (20 atoms, 24 k-points, bands at 5 k-points): 32 s on 16 vCPUs (Intel Xeon).", "r²SCAN single point with independent-particle optics (20 atoms, 60 k-points, 30-point k-mesh for the optics, 138 bands, k·p interpolation between the k-points): 97 s on 4 vCPUs (Intel Xeon).", "r²SCAN single point with independent-particle optics (20 atoms, 60 k-points, 1 k-point for the optics, 36 empty bands): 37 s on 4 vCPUs (Intel Xeon).", "Together these used 17 vCPU-minutes."]}}